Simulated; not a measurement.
{"formula": "Li8USe6", "space_group": "R-3", "property": "refractive index and optical absorption", "method": {"name": "r²SCAN by independent particles, moved to HSE06's gap, without excitons, local fields, phonons or spin–orbit coupling", "program": "dft", "known_error": "We have no test on magnets, and in our tests on 54 other crystals with direct gaps over 1.2 eV, it missed the refractive index measured below the gap by 3% on average."}, "notes": ["Spin–orbit coupling, which is left out, splits a partly filled f shell, and may change the gap and this spectrum markedly.", "The onsets share the error of HSE06's gap. We have no test on such magnets, and in our tests on four magnetic dioxides of actinides HSE06 missed the measured gap by 0.3 eV on average.", "The remaining notes are on the crystal's structure and ground state.", "A partly filled 5f shell has several states in r²SCAN, and a calculation can end in one that is up to 0.1 eV per atom above the lowest, with another gap and another ranking of the magnetic orders.", "The ground state's moments on uranium are the spins alone, without the orbital moments that spin–orbit coupling brings. The real moments on uranium, and their order, may be quite different, or they may vanish.", "r²SCAN puts the filled 5f levels of uranium too high and the empty ones too low, so the real gap may be much wider than r²SCAN's.", "With spin–orbit coupling a gap in r²SCAN is usually too narrow, so it needn't be nearer the real one than the gap without.", "r²SCAN can choose the wrong magnetic order, or give one to a crystal that really has none."], "caution": "Some of these results are doubtful; see the notes after them.", "values": {"refractive_index_at_long_wavelengths": 2.11, "electronic_permittivity": 4.47, "refractive_index_at_589_nm": 2.19, "refractive_index_at_589_nm_by_polarisation": {"across c": 2.18, "along c": 2.21}, "birefringence_at_long_wavelengths": 0.026, "birefringence_at_589_nm": 0.034, "abbe_number": 19, "onset_of_direct_absorption_at_1_per_μm_eV": 2.88, "onset_above_band_gap_eV": 0.16, "onset_of_direct_absorption_at_10_per_μm_eV": 3.99, "direct_absorption_at_589_nm_per_μm": 0, "efficiency_of_an_ideal_solar_cell_0.5_μm_thick_by_direct_absorption_percent": 2.4}, "structure": {"cell": {"a": 7.186, "c": 20.177}, "sites": [["Li", "6c", 0, 0, 0.3364], ["Li", "18f", 0.0071, 0.3486, 0.8769], ["U", "3a", 0, 0, 0], ["Se", "18f", 0.0047, 0.3271, 0.0809]], "relaxed_in": "r²SCAN", "starting_structure": "a calculated one from the Alexandria database"}, "ground_state": {"method": "r²SCAN", "program": "dft", "energy_above_hull_meV_per_atom": 9, "magnetic_order": "antiferromagnetic", "kind_of_order_is_decided_in_this_method": false}, "notes_on_the_results": {"notes": ["Every transition is moved up by 1.83 eV, which makes the least direct gap 2.84 eV, as in HSE06. The band gap in HSE06 is 2.71 eV, and without phonons nothing is absorbed between the two.", "The transition across r²SCAN's least direct gap is forbidden or nearly so: its Kane energy 2|p|²/m is under 0.01 eV. No transition at that point up to 3.0 eV higher has a mean Kane energy of 1 eV.", "Some polarisation reaches 1 per μm at 2.86 eV, but from 3.07 to 3.43 eV none does, and only at 3.96 eV do they all. By axis, it is first reached at 2.89 eV across c and 2.86 eV along c. In between, the strongest absorption falls back to 0.00 per μm, at 3.21 eV.", "Up to 10 eV, the mean ε₂, smoothed by 0.1 eV, has peaks of 1.5 at 4.1 eV, 2.8 at 5.1 eV, 6.5 at 6.7 eV and 8.4 at 8.7 eV.", "Sunlight (AM1.5G) offers 3.9 mA/cm² above the band gap of 2.71 eV, of which a film 500 nm thick on a mirror, with no reflection at its front, absorbs 1.1 by direct transitions. With only the radiative loss of a perfect absorber with that gap, a film's efficiency would be 2.4%. That is as uncertain as the absorption near the edge.", "The shift exceeds the gap that it corrects, so the strength of the absorption near the edge is uncertain. Where that absorption is strong, the index is uncertain too, even at long wavelengths. In a magnet one shift for all transitions is crude, and those within an ion's own shell, which colour many such crystals, are missing. Its magnetic order, with its orbitals, has less symmetry than the given structure, and so adds to any difference between polarisations. Domains, or warmth, would average that part out. With uranium, spin–orbit coupling could lower the edge by anything from almost nothing to about 1.2 eV, and no value from this spectrum is corrected for that. If p, d or f levels of uranium form a band edge, spin–orbit coupling mixes them, which can brighten a weak or forbidden transition, though not one that parity forbids, and can shrink the spread between polarisations. r²SCAN misplaces the f levels of uranium, so the transitions from or to them are unreliable.", "The order of its spins splits polarisations that the given structure makes alike, so the spread of the onsets is unsure, and the birefringence may owe something to that order.", "A weaker band lies below the main absorption, and the onset at 1 per μm may be either's.", "The remaining notes are on the crystal's structure and ground state.", "The magnetic order is undecided, since the states that were compared may fill their orbitals differently.", "In its magnetic order, a distortion strains the crystal by up to 0.2%, which is averaged out in the structure that is given.", "The ground state's band edges weren't searched for again with spin–orbit coupling, so its gap with that may be too wide."]}, "run_times": {"this_property": ["HSE06 single point with band energies, 2 runs (30 atoms, 12 k-points, bands at 7 k-points, spin-polarised): 12 to 14 min each on 32 vCPUs (Intel Xeon).", "PBEsol+U single point, 2 runs (30 atoms, 6 k-points, spin-polarised): 30 s to 2.1 min each on 4 vCPUs (Intel Xeon).", "PBEsol+U search for the lowest filling of the orbitals (30 atoms, 6 k-points, spin-polarised, light settings): 3.9 min on 4 vCPUs (Intel Xeon).", "r²SCAN single point with independent-particle optics, 2 runs (30 atoms, 200 k-points, spin-polarised): 7.8 min (1 k-point for the optics, 66 empty bands) and 2.3 h (139 empty bands, k·p interpolation between the k-points) on 16 vCPUs (Intel Xeon).", "Together these used 53 vCPU-hours."]}}